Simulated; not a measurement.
{"formula": "Ni2FeGa", "space_group": "P4/mmm", "property": "electric field gradients and quadrupole couplings", "method": {"name": "r²SCAN", "program": "our DFT code", "known_error": "In our tests on 74 crystals, none a known magnet or with a U, 83 quadrupole couplings lay typically 10% from the measured ones, but small ones can be far off, and in four salts with nearly degenerate d orbitals Fe's Mössbauer splittings were mostly 1.6 to 3 times too large."}, "notes": ["The gradients are for atoms at rest. Vzz is the tensor's principal value of largest size. A coupling is the size of eQVzz/h, for the isotope's tabulated quadrupole moment Q (Stone, IAEA, INDC(NDS)-0833, 2021).", "The gradient at Ni is less sure than the known error says. In our repeats of gradients over 0.3 × 10²¹ V/m² that passed our other checks, our DFT code's and VASP's sizes differed by over a quarter at 17 of 48 sites of Ni and 12 of 44 of Ir, against 4% of all others.", "The gradients are those of the magnetic state, whose order, uneven filling of the orbitals or slight distortion can give a site a gradient or an asymmetry that the structure's symmetry forbids. Where it makes a site's atoms differ, the largest is given. An NQR line leaves out the hyperfine field of that order, which would split it.", "The remaining notes are on the crystal's structure and ground state.", "r²SCAN puts the magnetic metals Cr, Fe and Co too low in energy beside many of their compounds, so one that has been made can seem unstable, most of all where that element is among its competing phases.", "r²SCAN can give a metal moments that are too large, or that the real one lacks, and can choose the wrong order."], "caution": "Some of these results are doubtful; see the notes after them.", "structure": {"cell": {"a": 3.698, "c": 3.412}, "sites": [["Ni", "2e", 0, 0.5, 0.5], ["Fe", "1a", 0, 0, 0], ["Ga", "1c", 0.5, 0.5, 0]], "relaxed_in": "r²SCAN", "starting_structure": "a calculated one from the Open Quantum Materials Database"}, "values": {"sites": {"Ni": {"Vzz_1e21_V_per_m2": 3.97, "asymmetry": 0.08, "isotope": "61Ni", "quadrupole_coupling_size_MHz": 15.5, "highest_NQR_line_MHz": 7.78}, "Fe": {"Vzz_1e21_V_per_m2": -5.51, "asymmetry": 0.0}, "Ga": {"Vzz_1e21_V_per_m2": 1.64, "asymmetry": 0.0, "Vzz_axis": "along c", "isotope": "69Ga", "quadrupole_coupling_size_MHz": 6.79, "highest_NQR_line_MHz": 3.4}}}, "ground_state": {"method": "r²SCAN", "program": "our DFT code", "energy_above_hull_meV_per_atom": 50, "magnetic_order": "ferromagnetic"}, "notes_on_the_results": {"notes": ["By Löwdin's projections, Ga's p orbital along the axis of Vzz holds 0.86 electrons, and the two across it 0.96 each on average. These counts move charge from anions to cations, so they compare only between sites with like neighbours, and to about 0.03 electron. In our tests an imbalance of under 0.2 electron followed the gradient poorly.", "At Ni and Fe, a coarser mesh of k-points may change the gradient by up to a quarter, or by 0.04 × 10²¹ V/m² where it is small.", "The remaining notes are on the crystal's structure and ground state.", "Another structure of this formula, one built by analogy with a form of Ni₂MnGa, in space group I4/mmm, lies 25 meV per atom below the crystal."]}, "run_times": {"this_property": ["Our DFT code, r²SCAN single point with electric field gradients, 2 runs (4 atoms, spin-polarised): 69 s (8,192 k-points) and 2.3 min (20,700 k-points) on 16 vCPUs (Intel Xeon).", "Our DFT code, r²SCAN single point (4 atoms, 4,394 k-points, spin-polarised): 2.1 min on 4 vCPUs (Intel Xeon).", "Together these used 63 vCPU-minutes."]}}